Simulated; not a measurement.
{"formula": "SmMoO4F", "space_group": "P2_1/c", "property": "band gap", "method": {"name": "HSE06, without phonons or spin–orbit coupling", "program": "our DFT code"}, "notes": ["HSE06's band edges were sought on its k-mesh, at points where the ground state's bands lie at or near their edges, and where its own levels pointed to a narrower gap. So a place that symmetry doesn't fix is usually taken from those bands, and is only rough.", "Real 4f levels can lie within the gap, and absorb light below it.", "Coordinates of k are in the reciprocal axes of the conventional cell.", "The remaining notes are on the crystal's structure and ground state.", "Sm is calculated as trivalent, with its 4f electrons held in the core, so their moment and levels are left out. Its PAW file is pslibrary's, regenerated with an added f projector that was set by agreement with VASP.", "Sm's empty 4f level may really lie below the conduction band, and narrow the gap."], "structure": {"cell": {"a": 5.283, "b": 12.489, "c": 6.785, "beta": 112.85}, "sites": [["Sm", "4e", 0.1384, 0.0529, 0.2994], ["Mo", "4e", 0.4219, 0.1425, 0.8699], ["O", "4e", 0.1955, 0.0666, 0.9597], ["O", "4e", 0.2686, 0.653, 0.4127], ["O", "4e", 0.3081, 0.227, 0.2923], ["O", "4e", 0.4918, 0.0693, 0.6666], ["F", "4e", 0.0487, 0.5988, 0.9622]], "relaxed_in": "r²SCAN", "starting_structure": "a calculated one from the Materials Project"}, "values": {"band_gap_eV": 5.33, "gap_type": "indirect", "valence_top_at": "zone-boundary point k = (0.5, 0, 0)", "conduction_bottom_at": "zone-boundary point k = (0, 0.5, 0.5)", "least_direct_gap_eV": 5.44, "least_direct_gap_at": "near k = (0.08, 0.06, −0.5)"}, "ground_state": {"method": "r²SCAN", "program": "our DFT code", "energy_above_hull_meV_per_atom": 1, "band_gap_eV": 4.24, "magnetic_order_without_4f_moments": "none"}, "notes_on_the_results": {"on_the_method": {"known_error": "In our tests on 35 oxides of early transition metals to which it gave over 4 eV, HSE06's gap was always wider than the measured one, mostly an edge of absorption, by 1.0 eV on average."}}, "run_times": {"this_property": ["Our DFT code, HSE06 single point with band energies (28 atoms, 12 k-points, bands at 7 k-points): 5.2 min on 16 vCPUs (Intel Xeon)."]}}